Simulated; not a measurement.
{"formula": "Zr5Zn4Si4", "space_group": "I4/m", "property": "orbital make-up of the electronic states", "method": {"name": "r²SCAN, with Löwdin's projections of the states", "program": "our DFT code", "known_error": "In our tests on 61 crystals, our DFT code and VASP agreed within 0.05 eV on a centre and 1 point on a share nine times in ten, but another choice of orbitals often changes a share by 10 to 60% of itself, and typically moves a centre by 0.1 eV, or by 0.3 for an early metal's d and 0.7 for a metal's p."}, "notes": ["Our DFT code projects the states on free atoms' orbitals, made orthogonal by Löwdin's method, and our own script averages over energy, so counts and shares are approximate.", "A shell's centre is the mean energy of the middle 80% of its filled states, over all its element's atoms, and its marks are the means around their 10% and 90% points. Its count includes its share of the bonds, so a formally empty shell has one too.", "In our tests against measurement (in arXiv:1505.05245 and arXiv:2007.11150), r²SCAN put the d states of Zn and Cd 1.6 to 3.2 eV too high.", "Energies are from the Fermi level, and states are counted down to −17 eV. A shell may have gaps between its marks, so its centre is a mean and needn't be a level. Weight in a distant band can pull a mark far out, and the centre too.", "Densities of states are of both spins, and are converged to about 5%, except beside narrow peaks and in dips. Those at the Fermi level are averaged over about 0.1 eV, so beside a steep edge they take in its tail.", "The rest of the states lies in shells that aren't named, such as most elements' outer s, or in no orbital, as between the atoms. Most metals' empty p shells aren't projected on, so their neighbours' counts and shares take in part of that weight."], "values": {"filled_shells": {"Zr 4d": {"electrons_per_atom": 3.3, "centre_eV": -2.05, "lower_mark_eV": -6.0, "upper_mark_eV": -0.5}, "Zn 3d": {"electrons_per_atom": 9.9, "centre_eV": -7.96, "lower_mark_eV": -8.5, "upper_mark_eV": -7.5}, "Si 3p": {"electrons_per_atom": 3.3, "centre_eV": -3.36, "lower_mark_eV": -6.4, "upper_mark_eV": -1.5}}, "states_at_the_fermi_level_per_eV_per_atom": 0.32, "mean_states_per_eV_per_atom_in_ranges_from_the_fermi_level": {"−1.5 to 0 eV": 0.56, "−0.3 to 0 eV": 0.32, "0 to 0.3 eV": 0.32, "0 to 1.5 eV": 0.38}, "shares_at_the_fermi_level_percent": {"Zr 4d": 77, "Si 3p": 10, "Zn 3d": 1, "the rest": 12}, "states_at_the_fermi_level_per_eV_per_atom_of_its_element": {"Zr 4d": 0.65, "Zn 3d": 0.009, "Si 3p": 0.11}}, "structure": {"cell": {"a": 10.776, "c": 3.799}, "sites": [["Zr", "2a", 0, 0, 0], ["Zr", "8h", 0.2988, 0.3708, 0], ["Zn", "8h", 0.1042, 0.5855, 0], ["Si", "8h", 0.0595, 0.2452, 0]], "relaxed_in": "r²SCAN", "starting_structure": "a calculated one from the Alexandria database"}, "ground_state": {"method": "r²SCAN", "program": "our DFT code", "energy_above_hull_meV_per_atom": 82, "magnetic_order": "none"}, "notes_on_the_results": {"notes": ["Within 1.5 eV of the Fermi level the density of states, per eV and atom and averaged over about 0.1 eV, is highest (0.75) at −0.85 eV. It stays above half of that from −1.73 to −0.33 eV, which reaches beyond those 1.5 eV. Within 1.5 eV of the Fermi level it is lowest (0.30) at +0.95 eV."]}, "run_times": {"this_property": ["Our DFT code, r²SCAN single point with density of states (13 atoms, 10×10×10 k-mesh, 18×18×18 k-mesh for the density of states): 84 s on 16 vCPUs (AMD EPYC)."]}}